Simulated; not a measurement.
{"film": "amorphous In–Ga–Zn oxide (In:Ga:Zn = 5:1:6)", "defect": "two H in an oxygen vacancy", "method": "Plane-wave PAW DFT in VASP 6.6.1, with the potentials In_d, Ga_d_GW, Zn, O and H, at 450 eV, in a periodic amorphous cell of about 72 metal atoms, made self-consistent at the one k-point (¼, ¼, ¼). Each run begins with a rough one in PBEsol, which in a charged cell gives a BRMIX warning, as it starts from neutral atoms. Every run is a single point at a structure that r²SCAN relaxed in our DFT code, in a cell that a learned potential had quenched. A defect's structure is a minimum from a search about one site. It needn't be the lowest there, nor its charge the stable one. The cell has one defect for about 100 O, and a uniform background cancels any charge. Its O are matched to the perfect film's by the least movement, which also names any vacant site, and a distance from the defect is from the nearest of that site and its H. r²SCAN and LAK are meta-GGAs, and HSE06 is a screened hybrid. A shift is a core electron's binding energy, as XPS sees it, less its element's mean in the perfect cell. An initial-state shift has no hole, and is that of the depth of r²SCAN's 1s level, for the metals too. A shift with the hole comes from the cost in total energy of taking an electron from one atom's O 1s, In 3d, Ga 2p or Zn 2p shell and out of the cell, while the valence electrons relax, without spin, and the atoms and the other core electrons are held. That cost less the 1s level's depth is set against its mean over eight O, or two atoms of that metal, drawn at random from the perfect cell, and the difference is added to the initial-state shift. A defect's cell is aligned with the perfect one on the levels of the half of the atoms that lie furthest from the defect. The atoms described are any hydroxyl's O, the nearest metal to any H on metal and, where electrons are trapped, the nearby metal or pair of metals whose spheres gain most s electrons in r²SCAN. Beside an H, those must also match the metals that hold the electrons in our DFT code. If that leaves no O or no metal, the most changed one is added, which is that within 4 Å whose 1s level the defect moves most, up or down. In, Ga and Zn count as bonded to O within 2.65, 2.35 and 2.5 Å, and to H within 2.45, 2.2 and 2.25, and H to O within 1.3.", "film's_making": "The film is modelled by 7 cubic, periodic and stoichiometric cells of 162 atoms, with no surface and no hydrogen of their own. A learned potential cooled each from a melt, at 10 K/ps from 1,900 to 700 K, at no pressure. 1 more of this film's cells was dropped for beginning to crystallise. r²SCAN relaxed the cells to zero pressure, though a cube keeps a shear stress of about 1 GPa, and aged them: it put a vacancy (neutral, and +2) or a proton at each O, or a hydride beside each metal atom, relaxed, undid that and relaxed again, and kept any form that was over 0.04 eV lower with no O–O or metal–metal bond. A wider search can still find lower ones. A sputtered or ALD film isn't made so, and its structure may differ.", "known_errors": "An initial-state shift can have the wrong sign beside a defect: in our first 450 or so defects, r²SCAN's hole added 0.4 to 1.0 eV at a hydroxyl, and took 0.3 to 1.0 eV from a metal with trapped electrons, 0.2 ± 0.1 from a hydride's metal and 0.1 ± 0.2 from an O beside a vacancy. Beside a charged defect that was alone, with no free carriers, the shifts would be roughly 0.2 eV higher for each positive charge and lower for each negative one, which can be 100% of them, and that isn't added. The few drawn atoms leave the zero of the shifts with a hole unsure by about 0.04 eV, or 8% of a shift of 0.5 eV. In five defects' cells, a cutoff of 600 eV or four k-points moved r²SCAN's shifts by at most 0.01 eV, or 2% of their mean size. Between gases, such shifts were within about 5% of those of PySCF with all electrons, though each metal had only two or three gases. No larger cell was tried, and no second code has repeated a film.", "lab_check": "Against hydroxyls' measured O 1s shifts in eight crystalline hydroxides and oxyhydroxides, r²SCAN's were 14% (0.16 eV) off on average, mostly too small, which passes our bar of 25%. LAK's and HSE06's were 12% off. In amorphous InGaZnO₄, ZnGa₂O₄ and ZnAl₂O₄, seven separations of O 1s from a metal's line, less the same in that metal's own oxide, were 92% (0.23 eV) off in r²SCAN, which misses that bar, though the sources themselves scatter by 0.1 to 0.3 eV. The shifts of metal–metal bonds in GaSe and InSe had the right sign and were 33% too small, but are too few for a test. No shift at a vacancy or a hydride was checked.", "series": "XPS shifts: pairs of H in oxygen vacancies in amorphous In–Ga–Zn oxide (In:Ga:Zn = 5:1:6)", "cell": {"name": "cell 2, site 145", "atoms_with_no_defect": "In30 Ga6 Zn36 O90", "side_Å": 12.76, "film's_density_g/cm³": 6.14}, "charge": "+2", "hydrogen_is": "one H on metal and a hydroxyl", "metals_about_the_vacant_site_in_the_perfect_film": "In3", "atoms_within_4_Å_of_the_defect_or_described_below,_by_their_numbers_in_this_cell,_xyz_in_Å": "the vacant site: 0.53 -0.03 -0.23; H 161: 0.00 0.00 0.00; H 162: -3.29 1.06 -1.96; O 107: -4.29 1.03 -2.07; O 118: -1.68 0.93 -2.15; In 3: 0.40 0.67 1.69; In 2: -1.28 -1.11 -1.23; O 141: 0.44 -1.38 -2.30; In 10: -4.62 -0.96 -1.39; In 23: -0.16 2.14 -1.42; Ga 32: -1.72 1.41 -3.97; In 12: -4.89 2.81 -0.91; O 102: 0.12 2.60 0.57; O 78: -2.97 -0.73 0.01; O 156: -3.34 2.53 0.43; O 115: -0.90 -2.69 0.23; O 103: 1.76 1.57 -2.25; O 79: 2.46 1.13 1.54; In 8: 2.43 -0.67 -2.39; In 18: -4.94 1.89 -4.30; O 122: -1.63 0.63 2.48; O 119: 0.56 -1.40 2.66; O 130: -3.01 -2.00 -2.39; O 146: -2.94 2.40 -4.81; Zn 44: -3.12 0.79 1.20; O 99: -5.31 3.51 -2.95; In 21: 0.95 -3.03 1.19; Zn 39: 3.70 -0.28 0.99; O 125: -1.76 -0.28 -4.73; O 97: -4.79 -0.20 -4.86; O 149: 4.06 -0.30 -0.97; In 11: -3.42 -1.67 -4.39; O 85: 2.94 -2.28 1.60; Zn 41: -2.73 -2.51 0.93; In 17: 2.08 3.23 1.42; O 135: -0.17 2.39 -4.03", "atoms": [{"line": "O 1s of atom 107", "is": "a hydroxyl's O", "neighbours_(and_how_many_O_each_metal_has)": "In at 2.13 Å (5 O), In at 2.21 Å (5 O), In at 2.47 Å (6 O); H at 1.006 Å", "from_the_defect_Å": 1.01, "in_the_perfect_film": "In at 2.03 Å (5 O), In at 2.08 Å (5 O), In at 2.23 Å (6 O)", "moved_from_there_Å": 0.34, "initial-state_shift_in_r²SCAN_eV": 1.14, "of_which_the_change_from_the_perfect_film_eV": 1.43, "shift_with_the_hole_eV": {"r²SCAN": 1.71, "LAK": 1.86, "HSE06": 1.75}}, {"line": "In 3d of atom 3", "is": "the nearest metal to an H on metal", "neighbours": "O at 2.11, 2.18, 2.24, 2.25 and 2.29 Å; H at 1.87 Å; nearest metal In at 3.07 Å", "from_the_defect_Å": 1.87, "in_the_perfect_film": "O at 2.14, 2.14, 2.21, 2.21, 2.23 and 2.30 Å; nearest metal In at 3.08 Å", "moved_from_there_Å": 0.18, "initial-state_shift_in_r²SCAN_eV": 0.3, "of_which_the_change_from_the_perfect_film_eV": 0.35, "shift_with_the_hole_eV": {"r²SCAN": 0.13, "LAK": 0.13, "HSE06": 0.11}}], "other_atoms_within_4_Å": {"columns": "the atom (and its neighbours), its distance from the defect in Å, its initial-state shift in r²SCAN, and the change in that from the perfect film, in eV", "rows": ["O 118 (In2Ga) 1.63 0.55 0.81", "In 2 (5 O and 1 H, was 6 O) 2.09 0.19 0.48", "O 141 (In2Zn) 2.47 -0.23 0.24", "In 10 (5 O) 2.49 0.33 0.38", "In 23 (5 O) 2.57 0.60 0.69", "Ga 32 (4 O) 2.57 0.35 0.41", "In 12 (5 O) 2.59 0.20 0.23", "O 102 (In4) 2.67 0.32 0.31", "O 78 (In2Zn2) 2.68 0.02 0.24", "O 156 (InZn2) 2.81 -0.32 0.07", "O 115 (In2Zn2) 2.84 0.05 0.04", "O 103 (In2GaZn) 2.85 0.77 0.13", "O 79 (In2Zn) 2.87 0.00 0.12", "In 8 (6 O, was 5 O) 2.94 0.32 0.12", "In 18 (6 O) 2.97 -0.36 0.26", "O 122 (In2GaZn) 3.03 0.49 0.13", "O 119 (In4) 3.06 0.66 0.01", "O 130 (In4) 3.10 0.63 0.20", "O 146 (In2Ga) 3.17 -0.11 0.23", "Zn 44 (4 O) 3.18 -0.50 0.04", "O 99 (In2GaZn) 3.32 0.12 0.27", "In 21 (5 O) 3.34 0.12 0.02", "Zn 39 (4 O) 3.40 0.14 -0.04", "O 125 (InGaZn2) 3.44 0.65 0.27", "O 97 (In3) 3.49 -0.17 0.07", "O 149 (InZn3) 3.62 0.55 0.06", "In 11 (5 O) 3.66 0.41 0.10", "O 85 (In3Zn) 3.77 0.76 0.02", "Zn 41 (4 O) 3.82 0.06 0.03", "In 17 (5 O) 3.97 0.14 0.09", "O 135 (InGa2Zn, was Ga2Zn) 3.98 0.69 0.61"]}, "initial-state_shifts_in_r²SCAN_of_the_cell's_88_O_other_than_a_hydroxyl's": {"mean_change_from_the_perfect_film_of_the_18_within_4_Å_eV": 0.21, "greatest_eV": {"here": 0.82, "at_the_same_sites_in_the_perfect_film": 0.75}, "number_over_+0.8_eV": {"here": 1, "at_the_same_sites_in_the_perfect_film": 0}}, "rough_addition_to_the_shifts_beside_the_defect_if_it_were_alone,_with_no_background_or_free_carriers,_as_a_point_charge_in_the_film's_calculated_static_permittivity_eV": 0.39, "mean_seconds_for_one_hole_on_16_vCPUs,_with_the_last_two_starting_from_r²SCAN's_orbitals": {"the start in PBEsol": 266, "r²SCAN": 473, "LAK": 590, "HSE06": 2869}, "run_times": ["r²SCAN ground state, with core levels and field gradients, in VASP, 2 runs (162 to 163 atoms): 599 to 839 s each on 16 vCPUs (AMD EPYC).", "single points with a core hole in r²SCAN, then LAK, then HSE06, in VASP, 2 runs (163 atoms): 3,331 to 5,069 s each on 16 vCPUs (AMD EPYC).", "LAK ground state, with core levels and field gradients, in VASP (163 atoms): 765 s on 16 vCPUs (AMD EPYC).", "HSE06 ground state, with core levels and field gradients, in VASP (163 atoms): 3,391 s on 16 vCPUs (AMD EPYC)."]}